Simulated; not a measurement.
{"formula": "Cu2OsBr6", "space_group": "R-3", "property": "band gap", "method": {"name": "HSE06, without phonons or spin–orbit coupling", "program": "dft", "known_error": "In our one test on a magnet of a 4d or 5d metal HSE06's gap was about 2 eV wider than the measured one, and in 44 magnetic insulators of 3d metals it missed by 0.7 eV on average."}, "notes": ["Whether the gap is direct is judged in the zone of the magnetic cell, which is twice as large as the crystal's primitive cell and folds its bands.", "HSE06 with spin–orbit coupling isn't set up here for magnets.", "Spin–orbit coupling, which is left out, may change this gap.", "The remaining notes are on the crystal's structure and ground state.", "r²SCAN binds monovalent Cu in halides too weakly against divalent Cu and the metal, by 0.3 to 0.5 eV for each Cu atom in our tests against measurement. So it makes the real CuCl, CuBr and CuI unstable, and halides with less Cu too stable.", "Without a U, r²SCAN+rVV10 can turn an insulating oxide or halide with moments into a metal.", "The magnetic orders were compared without spin–orbit coupling, which is strong on Os, and can change which is lowest.", "r²SCAN+rVV10 can give a metal moments that are too large, or that the real one lacks, and can choose the wrong order."], "caution": "The crystal's structure or ground state is in some doubt; see the notes after the results.", "values": {"band_gap_eV": 0.94, "gap_type": "indirect", "least_direct_gap_eV": 1.12, "band_gap_with_spin_orbit_eV": null}, "structure": {"cell": {"a": 6.501, "c": 18.082}, "sites": [["Cu", "6c", 0, 0, 0.2588], ["Os", "3a", 0, 0, 0], ["Br", "18f", 0.0213, 0.3213, 0.0806]], "relaxed_in": "r²SCAN+rVV10", "starting_structure": "a calculated one, made by putting other elements into a structure from the Materials Project or the Crystallography Open Database and relaxing it with the learned potential PET-OMat"}, "ground_state": {"method": "r²SCAN+rVV10", "program": "dft", "energy_above_hull_meV_per_atom": 68, "band_gap_eV": 0.0, "band_gap_with_spin_orbit_eV": 0.0, "magnetic_order": "antiferromagnetic", "kind_of_order_is_decided_in_this_method": false}, "notes_on_the_results": {"notes": ["The structure was relaxed as a metal's, since r²SCAN+rVV10 leaves it no gap.", "The remaining notes are on the crystal's structure and ground state.", "Started from a learned potential's guess instead, DFT relaxes the crystal into another form, with space group R-3 and 23.74 Å³ per atom, which is 11 meV per atom lower, and which the energy above the hull doesn't count.", "The magnetic order is undecided, since the lowest states are too close to rank with confidence.", "In its magnetic order, a distortion strains the crystal by up to 0.6% and shifts atoms by up to 0.03 Å, which is averaged out in the structure that is given."]}, "run_times": {"this_property": ["HSE06 single point with band energies, 2 runs (18 atoms, 32 k-points, bands at 2 k-points, spin-polarised): 1.7 to 2.0 min each on 32 vCPUs (Intel Xeon).", "PBEsol+U single point, 2 runs (18 atoms, 8 k-points, spin-polarised): 16 to 29 s each on 4 vCPUs (Intel Xeon).", "PBEsol+U search for the lowest filling of the orbitals (18 atoms, 8 k-points, spin-polarised, light settings): 5.6 min on 4 vCPUs (Intel Xeon).", "Together these used 2.4 vCPU-hours."]}}